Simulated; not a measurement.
{"formula": "V6Ru5Pt", "space_group": "Cmmm", "property": "Mössbauer parameters", "of": {"nucleus": "99Ru"}, "method": {"name": "r²SCAN", "program": "dft", "known_error": "In our tests its isomer shifts missed 11 measured ones by 0.06 mm/s on average, of a range of 1.9."}, "notes": ["The parameters are for atoms at rest. Velocities are for the γ ray of 89.4 keV. The coupling is eQVzz, for the excited level's tabulated quadrupole moment Q of +231 mb (Stone, IAEA, INDC(NDS)-0833, 2021). A site's number counts its element's sites in the structure's order.", "The hyperfine field rests on the calculated magnetic order, leaves out its orbital and dipolar parts, which can be as large, and isn't given as a value. In our tests on two oxides, with parallel spins, it was 0.9 and 2.9 times the measured one.", "The isomer shift is against Ru metal, from the density at the nucleus by a straight line that is fitted to the measured shifts of 11 sites. Four of those are complex ions, which we calculated in salts of our own choice. We haven't compared this nucleus's calculated couplings with measured ones.", "Spin–orbit coupling is left out, which can move the gradients at and beside Pt. In our tests it moved some heavy elements' by next to nothing, and Bi's in Bi₂Se₃ by over half.", "The gradients are those of the magnetic state, whose order, uneven filling of the orbitals or slight distortion can give a site a gradient or an asymmetry that the structure's symmetry forbids.", "The remaining notes are on the crystal's structure and ground state.", "r²SCAN can give a metal moments that are too large, or that the real one lacks, and can choose the wrong order."], "values": {"sites": {"Ru1": {"isomer_shift_mm_per_s": 0.03, "quadrupole_coupling_mm_per_s": 0.36, "Vzz_1e21_V_per_m2": 4.59, "asymmetry": 0.01, "Vzz_axis": "along c", "contact_hyperfine_field_T": null}, "Ru2": {"isomer_shift_mm_per_s": 0.07, "quadrupole_coupling_mm_per_s": 0.11, "Vzz_1e21_V_per_m2": 1.41, "asymmetry": 0.05, "Vzz_axis": "along c", "contact_hyperfine_field_T": null}, "Ru3": {"isomer_shift_mm_per_s": 0.01, "quadrupole_coupling_mm_per_s": -0.14, "Vzz_1e21_V_per_m2": -1.83, "asymmetry": 0.22, "Vzz_axis": "along c", "contact_hyperfine_field_T": null}}, "mean_isomer_shift_mm_per_s": 0.04}, "structure": {"cell": {"a": 4.246, "b": 12.745, "c": 6.078}, "sites": [["V", "4k", 0, 0, 0.2425], ["V", "8n", 0, 0.3308, 0.2477], ["Ru", "2b", 0.5, 0, 0], ["Ru", "4i", 0, 0.1678, 0], ["Ru", "4j", 0, 0.1652, 0.5], ["Pt", "2c", 0.5, 0, 0.5]], "relaxed_in": "r²SCAN", "starting_structure": "a calculated one from the Alexandria database"}, "ground_state": {"method": "r²SCAN", "program": "dft", "energy_above_hull_meV_per_atom": 86, "magnetic_order": "ferromagnetic"}, "notes_on_the_results": {"notes": ["At Ru1 the calculation gives a contact hyperfine field of +1.2 T, counted as positive along the crystal's net spin moment.", "At Ru2 the calculation gives a contact hyperfine field of −9.2 T, counted as positive along the crystal's net spin moment.", "At Ru3 the calculation gives a contact hyperfine field of +2.1 T, counted as positive along the crystal's net spin moment.", "By Löwdin's projections, Ru1's d orbitals hold 7.37 electrons, and dxy + dx²−y² − (dxz + dyz)/2 − dz² is +0.01, with z along the axis of Vzz; Ru2's d orbitals hold 7.36 electrons, and dxy + dx²−y² − (dxz + dyz)/2 − dz² is +0.01, with z along the axis of Vzz; Ru3's d orbitals hold 7.38 electrons, and dxy + dx²−y² − (dxz + dyz)/2 − dz² is −0.01, with z along the axis of Vzz. These counts move charge from anions to cations, so they compare only between sites with like neighbours, and to about 0.03 electron. A positive imbalance makes Vzz more positive, but uneven p orbitals, which aren't counted, often outweigh it."]}, "run_times": {"this_property": ["r²SCAN single point with electric field gradients, 2 runs (12 atoms, spin-polarised): 31 s (1,152 k-points) and 46 s (540 k-points) on 16 vCPUs.", "r²SCAN single point (12 atoms, 540 k-points, spin-polarised): 23 s on 16 vCPUs (AMD EPYC).", "Together these used 27 vCPU-minutes."]}}